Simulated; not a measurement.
{"property": "migration barrier, by several methods", "host": "AlN", "host_structure": "wurtzite", "defect": "interstitial O", "charge": -2, "unpaired_electrons": 0, "definition": "The highest point of the lowest path that was found on which the guest can travel without end in at least one direction, counted from the defect's lowest form (a form is a relaxed local minimum), at a fixed charge and spin. As for diffusion in equilibrium, the path needn't pass through that form, though a guest that starts there has to get out of it first. The guest may take a host atom's site while that atom stays beside it (within 3.3 Å for the lowest form, unless the path has a lower one, and about 4.7 Å on the way, or 0.3 Å more in the larger cell). It leaves out the energy to form the defect, and any trapping at others. That path is r²SCAN's, for travel within the (0 0 1) plane. A rough first look in r²SCAN tried the charges +2, 0 and −2. This one was taken as the lowest of those over part of the gap. It needn't be the stable one at a given Fermi level.", "in_every_method": "The structures are r²SCAN's, in fixed supercells on the host's r²SCAN lattice, and the other methods' values are at those. A method shares the doubts of those that it builds on. There is no zero-point, thermal or spin–orbit term, and the two functionals have no added dispersion term. The values are for supercells with no spin polarisation, and a state with opposite moments on two parts of the defect can be lower. A charged cell has a uniform background, and no correction, which would nearly cancel in a barrier.", "check_against_measurements": "Only the two functionals were set against measurements of anything like this defect. The search can miss a lower form or path, which no later method would mend, and a measured barrier can include trapping or be along a harder direction.", "methods": [{"method": "r²SCAN", "program": "dft", "how": "Plane-wave PAW DFT, on the host's r²SCAN lattice, with the supercell fixed and all atoms free. Forms were relaxed from many starts and joined by climbing-image elastic bands, in r²SCAN at 420 eV, in 96 sites with one mean-value k-point. The search then went on from its low forms and hops in 300 sites with the Γ point. In all it took 82 relaxations and 52 bands in r²SCAN. r²SCAN's barrier is from single points on the deciding structures, at 520 eV with one mean-value k-point. Those runs were made earlier, and aren't among the times below.", "known_error": "It missed 10 loosely measured barriers of interstitials, most in nitrides, by 0.43 eV on average (at worst 1.15 too low).", "barrier_eV": 1.18}, {"method": "HSE06", "program": "dft", "how": "r²SCAN's value, plus the change from r²SCAN to HSE06 in self-consistent single points, in 96 sites at 520 eV with one mean-value k-point.", "known_error": "With its own structures it did about as well as r²SCAN on those.", "barrier_eV": 1.18}, {"method": "RPA+ on r²SCAN's orbitals", "program": "dft", "how": "r²SCAN's value, plus the change from r²SCAN to exact exchange with random-phase correlation and a local short-range correction, evaluated once on r²SCAN's orbitals. That is for the whole cell of 96 sites at 500 eV, without the cores' correlation, at the one k-point (½, ½, 0).", "known_error": "It wasn't checked on this sort of defect, and was no nearer than r²SCAN to other guests' measured barriers. Another k-point moved its change by up to 0.24 eV in a test with a small gap, and by 0.03 or less in four others.", "barrier_eV": 1.24, "each_run_with_its_scf": ["8.8 minutes on 32 vCPUs, with 16 GiB", "7.0 minutes on 32 vCPUs, with 16 GiB"]}, {"method": "RPA+ on HSE06's orbitals", "program": "dft", "how": "HSE06's value, plus the change from HSE06 to exact exchange with random-phase correlation and a local short-range correction, evaluated once on HSE06's orbitals. That is for the whole cell of 96 sites at 500 eV, without the cores' correlation, at the one k-point (½, ½, 0).", "known_error": "It wasn't checked on this sort of defect, and was no nearer than r²SCAN to other guests' measured barriers. Other k-points moved its change by up to 0.05 eV in five hops in Si and Ge.", "barrier_eV": 1.24, "each_run_with_its_scf": ["9.2 minutes on 32 vCPUs, with 23 GiB", "9.1 minutes on 32 vCPUs, with 23 GiB"]}, {"method": "CCSD(T) embedded in RPA+", "program": "dft", "how": "The value in RPA+ on HSE06's orbitals, plus the change when coupled cluster with singles, doubles and perturbative triples replaces it for 56 electrons on and around 1 O, 6 N and 8 Al, in the same cell and at the same k-point. It keeps about 8 to 11 virtual natural orbitals for each occupied one, with an MP2 correction for more. The rest of the crystal stays in RPA+.", "known_error": "It wasn't checked on this sort of defect, and was no nearer than r²SCAN to other guests' measured barriers. A larger region or more virtual orbitals moved it by up to 0.03 eV in five simple closed-shell hops.", "barrier_eV": 1.26, "each_run_with_its_scf_and_rpa": ["28.3 minutes on 32 vCPUs, with 40 GiB", "34.0 minutes on 32 vCPUs, with 40 GiB"]}], "warnings_in_those_runs": {"correlation_precision": "With these settings, the correlated method runs partly below double precision."}, "structures": {"about": "r²SCAN's places in the smaller cell, in Å, of the atoms near the change, at the minimum and then at the saddle, where like atoms are paired by nearness. The saddle needn't lie beside the minimum, so the arrows needn't show a single hop, and an atom's periodic image may be nearer to the guest than the place that is shown. A star marks CCSD(T)'s region.", "unit_cell_ang": [[3.107, 0.0, 0.0], [-1.553, 2.69, 0.0], [0.0, 0.0, 4.978]], "supercell_ang": [[0.0, 0.0, 9.957], [0.0, 10.762, 0.0], [-9.32, 5.381, 0.0]], "atoms": ["O* 0.00 0.00 0.00 → 0.63 0.50 -0.16", "N* 1.67 0.97 -1.44 → 2.34 0.55 -1.81", "Al* 0.00 1.65 -0.68 → -0.27 1.88 -0.53", "Al* 1.57 0.91 -3.27 → 1.66 0.85 -3.40", "Al* 1.43 -0.83 -0.68 → 1.62 -0.83 -0.77", "Al* -1.43 -0.83 -0.68 → -1.43 -0.82 -0.72", "Al* 3.13 1.81 -0.75 → 3.22 1.74 -0.81", "Al* 1.51 0.87 1.72 → 1.39 0.84 1.52", "N* 0.00 1.94 1.30 → -0.21 1.99 1.39", "N* 1.68 -0.97 1.30 → 1.63 -1.06 1.27", "N* -1.68 -0.97 1.30 → -1.55 -0.88 1.19", "N* -1.67 0.97 -1.44 → -1.66 0.95 -1.36", "N* 0.00 -1.93 -1.44 → 0.05 -1.82 -1.37", "Al* -1.51 0.87 1.72 → -1.62 0.91 1.83", "Al* 0.00 -1.75 1.72 → 0.02 -1.82 1.74", "N 4.69 0.91 -1.32 → 4.86 0.92 -1.29", "Al 4.66 0.91 -3.21 → 4.57 0.90 -3.17", "N 3.07 -1.77 -1.31 → 3.17 -1.91 -1.30", "N 3.14 1.81 -3.85 → 3.16 1.87 -4.00", "N 1.55 -0.90 -3.86 → 1.54 -0.96 -3.97", "Al 3.08 -1.78 -3.20 → 3.08 -1.74 -3.19", "Al 4.63 -0.89 -0.73 → 4.65 -0.89 -0.75", "N 3.10 1.79 1.16 → 3.06 1.77 1.10", "N 3.13 3.60 -1.32 → 3.14 3.56 -1.35", "N 0.00 1.79 -3.86 → 0.03 1.77 -3.84", "N 0.00 3.54 -1.31 → 0.00 3.56 -1.31"]}, "run_times": ["r²SCAN single point, in the DFT code, 2 runs (97 atoms): 8 s each on 16 vCPUs (AMD EPYC).", "HSE06 single point, in the DFT code, 2 runs (97 atoms): 29 s each on 16 vCPUs (AMD EPYC).", "RPA+ single point on r²SCAN's orbitals, in the DFT code, 2 runs (97 atoms): 424 to 530 s each on 32 vCPUs (AMD EPYC).", "RPA+ single point on HSE06's orbitals, in the DFT code, 2 runs (97 atoms): 546 to 553 s each on 32 vCPUs (AMD EPYC).", "CCSD(T) within RPA+ single point on HSE06's orbitals, in the DFT code, 2 runs (97 atoms): 1,697 to 2,042 s each on 32 vCPUs (AMD EPYC)."]}